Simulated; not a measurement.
{"formula": "BaZnS2", "space_group": "Pnma", "property": "Seebeck coefficient against doping and temperature", "of": {"carriers": "holes"}, "method": {"name": "Boltzmann equation at a constant relaxation time, on HSE06's bands with spin–orbit coupling, as our own script fitted them to its levels and r²SCAN's", "program": "The DFT code and BoltzTraP2 26.3.1", "known_error": "In our only tests with gaps over 1 eV in r²SCAN, on three oxides and TiCoSb, whose gaps reach 2.2 eV, it fell short of all 14 measured coefficients, typically by a third. Our checks add no k-points between the lines that a note describes, so a value can occasionally be off by several times what they show, above all where many bands cross near an edge, as in a supercell."}, "notes": ["Each mass is that of one parabolic band with as many holes and the same conductivity or Seebeck coefficient.", "The values without an axis are for grains of all orientations side by side.", "While one sign of carrier conducts, the coefficient depends on how the relaxation time changes with energy, and not on its length. The second set of values has scattering in proportion to the density of states, which in doped crystals missed measurements by more, nearly always falling short, and sometimes had the wrong sign.", "The highest power factor is sought among the dopings of 10¹⁷ to 10²¹ per cm³ that give the coefficient the carriers' own sign, and leave the Fermi level within 0.5 eV of the gap.", "Doping only moves the Fermi level in the static crystal's bands, which is crude at 10²¹ per cm³. Phonon drag and polarons are left out, and whether the crystal can be so doped or so heated isn't calculated.", "The remaining notes are on the crystal's structure and ground state.", "The gap in r²SCAN+rVV10 is typically 20 to 30% too narrow, by our tests."], "structure": {"cell": {"a": 7.008, "b": 4.023, "c": 13.862}, "sites": [["Ba", "4c", 0.2316, 0.25, 0.1272], ["Zn", "4c", 0.2569, 0.25, 0.8617], ["S", "4c", 0.0125, 0.25, 0.7454], ["S", "4c", 0.2553, 0.25, 0.4494]], "relaxed_in": "r²SCAN+rVV10", "starting_structure": "a calculated one from the Open Quantum Materials Database"}, "values": {"net_doping_per_cm3": [1e+18, 1e+19, 1e+20, 1e+21], "seebeck_coefficient_microvolt_per_K": {"300 K": [515, 320, 143, 39], "600 K": [613, 416, 226, 76], "900 K": [670, 472, 278, 111]}, "seebeck_coefficient_with_scattering_by_density_of_states_microvolt_per_K": {"300 K": [459, 264, 95, 26], "600 K": [552, 354, 167, 41], "900 K": [607, 410, 217, 59]}, "seebeck_coefficient_by_axis_microvolt_per_K": {"a": {"300 K": [515, 320, 143, 39], "600 K": [613, 416, 226, 72], "900 K": [667, 469, 274, 101]}, "b": {"300 K": [526, 330, 156, 54], "600 K": [639, 441, 253, 112], "900 K": [715, 517, 324, 165]}, "c": {"300 K": [508, 312, 133, 6], "600 K": [589, 391, 198, 55], "900 K": [648, 450, 257, 130]}}, "conductivity_over_relaxation_time_1e18_per_ohm_m_s": {"300 K": [0.041, 0.41, 3.9, 28], "600 K": [0.036, 0.36, 3.4, 27], "900 K": [0.031, 0.31, 3.1, 25]}, "conductivity_over_relaxation_time_by_axis_1e18_per_ohm_m_s": {"a": {"300 K": [0.1, 1.0, 9.7, 72], "600 K": [0.09, 0.9, 8.6, 67], "900 K": [0.079, 0.78, 7.6, 61]}, "b": {"300 K": [0.008, 0.08, 0.79, 8.0], "600 K": [0.0079, 0.079, 0.79, 8.3], "900 K": [0.0082, 0.082, 0.82, 8.8]}, "c": {"300 K": [0.012, 0.12, 1.1, 4.5], "600 K": [0.0095, 0.095, 0.87, 4.4], "900 K": [0.0074, 0.074, 0.7, 4.6]}}, "fermi_level_below_the_valence_band_top_eV": {"300 K": [-0.09, -0.03, 0.05, 0.24], "600 K": [-0.24, -0.12, 0.01, 0.23], "900 K": [-0.42, -0.24, -0.05, 0.21]}, "conductivity_mass_in_electron_masses": {"300 K": [0.68, 0.68, 0.73, 1.0], "600 K": [0.79, 0.79, 0.82, 1.1], "900 K": [0.9, 0.9, 0.92, 1.1]}, "seebeck_mass_in_electron_masses": {"300 K": [1.2, 1.2, 1.2, 1.3], "600 K": [1.3, 1.3, 1.3, 1.3], "900 K": [1.3, 1.3, 1.3, 1.4]}, "highest_power_factor_over_relaxation_time_1e10_W_per_m_K2_s": {"300 K": 7.9, "600 K": 20, "900 K": 33}, "doping_at_that_power_factor_per_cm3": {"300 K": 1e+20, "600 K": 3e+20, "900 K": 5e+20}, "seebeck_coefficient_at_that_power_factor_microvolt_per_K": {"300 K": 136, "600 K": 145, "900 K": 155}, "gap_of_these_bands_eV": 2.78}, "ground_state": {"method": "r²SCAN+rVV10", "program": "dft", "energy_above_hull_meV_per_atom": 27, "magnetic_order": "none"}, "notes_on_the_results": {"notes": ["The bands are r²SCAN's, corrected by a fit to HSE06's own levels at 35 k-points. Near the edges the fit misses a point that is left out of it by about 2 meV, on average.", "The bands have a gap of 2.78 eV, against a gap of 2.22 eV in r²SCAN with spin–orbit coupling.", "The sums count the calculated bands' states within 1.2 eV of the band edges, with BoltzTraP2's limit on the Fermi function's argument (fd._FD_XMAX) set to 60. For the second set, our script finds the mean squared velocity at each energy in bins of 0.005 meV, on up to eight randomly shifted k-meshes.", "BoltzTraP2 interpolated the bands from 637 k-points that symmetry leaves distinct, and misses further points near the edges by about 1 meV. The crystal's lattice planes lie up to 13.9 Å apart, so each k-point near a band edge was put on a line of 16 across the zone, at right angles to those planes. As a check, the sums were repeated with lines of half as many, and with a Fourier series that is smoother from one line to the next, each time with other random shifts. That changes the given tables of Seebeck coefficients and conductivities by 4% or less, with a coefficient's size taken as at least 86 μV/K and at most 500."]}, "run_times": {"this_property": ["r²SCAN single point, 2 runs (16 atoms): 10 s (24 k-points) and 19 s (96 k-points) on 4 vCPUs (AMD EPYC).", "r²SCAN single point with band energies (16 atoms, 24 k-points, bands at 72 k-points): 12 s on 16 vCPUs (AMD EPYC).", "r²SCAN single point with band energies (16 atoms, 24 k-points, bands at 5 k-points): 10 s on 4 vCPUs (AMD EPYC).", "r²SCAN+SOC single point with band energies, 9 runs (16 atoms, 24 k-points): from 19 s (bands at 5 k-points) to 3.5 min (bands at 104 k-points) on 16 vCPUs, summing to 13 min.", "Gaussian-process model of a hybrid's correction to the bands, 3 runs: 2 s each on 4 vCPUs (AMD EPYC), summing to 6 s.", "HSE06+SOC single point with band energies, 2 runs (16 atoms, 8 k-points, light settings): 3.1 min (bands at 18 k-points) and 4.7 min (bands at 12 k-points) on 16 vCPUs.", "BoltzTraP2, band interpolation and Boltzmann transport, 3 runs (16 atoms, 15 bands): from 9 s (339 irreducible k-points) to 19 s (637 irreducible k-points) on 4 vCPUs (AMD EPYC), summing to 45 s.", "Together these used 5.8 vCPU-hours."]}}